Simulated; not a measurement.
{"conductor": "WSi2 (C11b)", "space_group": "I4/mmm (139)", "shape": "a free-standing (110) film", "atoms_in_the_bare_cut's_repeat": "W13Si26", "nominal_thickness_nm_at_r²SCAN's_lattice": 2.95, "series": ["The (110) films of WSi2 (C11b)", "Conductors' bare films of about 3 nm in thickness"], "about": "The ballistic conductance counts the channels that are open along the current, with the atoms at rest. It's the most that this perfect periodic structure could pass, with ideal contacts, and isn't a resistivity: a real line conducts far less once it's longer than a mean free path, and roughness can scatter its surface's states most.", "method": "Plane-wave PAW DFT in VASP, in r²SCAN, PBEsol, RPBE and PBEsol+SOC, at 450 eV, with the datasets Si and W_sv, about 15 Å of vacuum and no dipole correction. The structure is r²SCAN's, and in PBEsol and RPBE it's scaled evenly to that method's own bulk volume, without being relaxed again. PBEsol+SOC adds spin–orbit coupling to PBEsol's converged potential, without further self-consistency. The self-consistent run, which gives the work function, has a Gaussian smearing of 0.06 eV, and k-points that span 60 Å or more. In its fixed potential we took the bands and their slopes at 658 k-points in r²SCAN, on a mesh that is 2 times as fine near the Fermi level. Our own script then continued each level linearly across its cell of that mesh, found the chemical potential at 300 K, and averaged the number of open channels over the electrons' energies. The bulk's values are calculated likewise, along the same direction. The nominal thickness is that of a layer that holds the conductor's atoms at the bulk's mean volume for an atom. The excess energy is at 0 K, over as much of the bulk crystal as its atoms make. 1 fΩ m² is 10⁻¹⁵ Ω m², and one quantum is 77.5 µS.", "structure_found_by": "It's a flat cut through the crystal. It keeps r²SCAN's bulk lattice along its plane, in the shortest repeat. PBEsol relaxed all its atoms, both as cut and from a shaken start with no symmetry. The shaken one ended no lower, to within 11 meV, so r²SCAN then relaxed the other. Longer repeats and other packings weren't searched, so it needn't be the lowest form, and a real film might reconstruct or break up. r²SCAN's relaxation has 0.1 eV of smearing, and k-points that span 40 Å or more. With those it also tried a start with parallel moments and one with mixed signs. No moment of 0.1 μB stayed that lowers the cell by 3 meV, so the final runs start with no spin.", "tests": "Our sums gave free electrons' exact conductance within 1% in one, two and three dimensions, but they can miscount at a node or a small gap, usually upwards, unless the mesh there is very fine. Several metals' bulk conductances are within about 1% of those that a second code, our DFT code, gave by another method, and CoSi's and CuAl2's within 3%. A finer mesh moved most tested bulks' by at most about 1%. In seven films, of Cu, Ru, Mo, NiAl, MoP, CoSi and NbAs, a cutoff of 600 eV, 5 Å more vacuum, denser k-points or a finer mesh for the bands moved r²SCAN's conductance by at most 1.1%, its excess energy by 0.4% and its work function by 0.03 eV (0.7%). ", "lab_check": "The conductance hasn't been checked against measurements. The work functions missed our check, on 24 clean faces of ten elements, in films of 1.5 nm or more, against Derry, Kern and Worth's recommended values (as arXiv:1902.07811 quotes them). On average r²SCAN's were 0.28 eV (5.9%) off, PBEsol's 0.20 eV (4.2%) and RPBE's 0.41 eV (8.7%), mostly too low, where our mark was 5%. Their changes between faces were 38 to 43% off, against a mark of 35%, though about 89% had the right sign.", "results": {"r²SCAN": {"ballistic_conductance_along": {"[1-1-1]": {"in_quanta_of_2e2_over_h_per_nm_of_width": 8.49, "per_area_of_the_cross_section_per_fOhm_m2": 0.223, "the_bulk's_per_fOhm_m2": 0.152, "over_the_bulk's": 1.46, "quanta_with_the_chemical_potential_shifted_by_eV": {"-0.2": 10.6, "-0.1": 8.82, "+0.1": 8.81, "+0.2": 8.96}, "conductivity_over_the_bulk's_if_all_states_had_one_lifetime": 0.814}, "[1-10]": {"in_quanta_of_2e2_over_h_per_nm_of_width": 8.41, "per_area_of_the_cross_section_per_fOhm_m2": 0.221, "the_bulk's_per_fOhm_m2": 0.131, "over_the_bulk's": 1.68, "quanta_with_the_chemical_potential_shifted_by_eV": {"-0.2": 9.67, "-0.1": 7.44, "+0.1": 10.0, "+0.2": 11.0}, "conductivity_over_the_bulk's_if_all_states_had_one_lifetime": 0.831}}, "density_of_states_at_the_chemical_potential_per_eV_and_atom_of_the_conductor": 0.229, "the_bulk's_density_of_states": 0.0638, "work_function_eV": 4.2, "excess_energy_eV_per_atom": 0.138, "excess_energy_per_nominal_surface_J_m2": 2.43}, "PBEsol": {"lengths_scaled_by": 0.9988, "ballistic_conductance_along": {"[1-1-1]": {"in_quanta_of_2e2_over_h_per_nm_of_width": 10.0, "per_area_of_the_cross_section_per_fOhm_m2": 0.262, "the_bulk's_per_fOhm_m2": 0.168, "over_the_bulk's": 1.57, "quanta_with_the_chemical_potential_shifted_by_eV": {"-0.2": 12.1, "-0.1": 10.8, "+0.1": 9.93, "+0.2": 9.96}, "conductivity_over_the_bulk's_if_all_states_had_one_lifetime": 0.854}, "[1-10]": {"in_quanta_of_2e2_over_h_per_nm_of_width": 10.5, "per_area_of_the_cross_section_per_fOhm_m2": 0.277, "the_bulk's_per_fOhm_m2": 0.138, "over_the_bulk's": 2.01, "quanta_with_the_chemical_potential_shifted_by_eV": {"-0.2": 11.0, "-0.1": 10.1, "+0.1": 11.3, "+0.2": 11.6}, "conductivity_over_the_bulk's_if_all_states_had_one_lifetime": 1.1}}, "density_of_states_at_the_chemical_potential_per_eV_and_atom_of_the_conductor": 0.265, "the_bulk's_density_of_states": 0.073, "work_function_eV": 4.38, "excess_energy_eV_per_atom": 0.145, "excess_energy_per_nominal_surface_J_m2": 2.56}, "RPBE": {"lengths_scaled_by": 1.0097, "ballistic_conductance_along": {"[1-1-1]": {"in_quanta_of_2e2_over_h_per_nm_of_width": 9.63, "per_area_of_the_cross_section_per_fOhm_m2": 0.25, "the_bulk's_per_fOhm_m2": 0.159, "over_the_bulk's": 1.57, "quanta_with_the_chemical_potential_shifted_by_eV": {"-0.2": 12.1, "-0.1": 10.5, "+0.1": 9.84, "+0.2": 9.92}, "conductivity_over_the_bulk's_if_all_states_had_one_lifetime": 0.844}, "[1-10]": {"in_quanta_of_2e2_over_h_per_nm_of_width": 9.84, "per_area_of_the_cross_section_per_fOhm_m2": 0.256, "the_bulk's_per_fOhm_m2": 0.133, "over_the_bulk's": 1.92, "quanta_with_the_chemical_potential_shifted_by_eV": {"-0.2": 11.1, "-0.1": 9.33, "+0.1": 10.6, "+0.2": 10.6}, "conductivity_over_the_bulk's_if_all_states_had_one_lifetime": 0.983}}, "density_of_states_at_the_chemical_potential_per_eV_and_atom_of_the_conductor": 0.277, "the_bulk's_density_of_states": 0.0739, "work_function_eV": 4.16, "excess_energy_eV_per_atom": 0.123, "excess_energy_per_nominal_surface_J_m2": 2.13}, "PBEsol+SOC": {"lengths_scaled_by": 0.9988, "ballistic_conductance_along": {"[1-1-1]": {"in_quanta_of_2e2_over_h_per_nm_of_width": 9.02, "per_area_of_the_cross_section_per_fOhm_m2": 0.237, "the_bulk's_per_fOhm_m2": 0.164, "over_the_bulk's": 1.45, "quanta_with_the_chemical_potential_shifted_by_eV": {"-0.2": 10.9, "-0.1": 9.27, "+0.1": 8.99, "+0.2": 9.46}, "conductivity_over_the_bulk's_if_all_states_had_one_lifetime": 0.751}, "[1-10]": {"in_quanta_of_2e2_over_h_per_nm_of_width": 9.33, "per_area_of_the_cross_section_per_fOhm_m2": 0.245, "the_bulk's_per_fOhm_m2": 0.132, "over_the_bulk's": 1.86, "quanta_with_the_chemical_potential_shifted_by_eV": {"-0.2": 10.3, "-0.1": 9.06, "+0.1": 10.4, "+0.2": 10.4}, "conductivity_over_the_bulk's_if_all_states_had_one_lifetime": 0.971}}, "density_of_states_at_the_chemical_potential_per_eV_and_atom_of_the_conductor": 0.257, "the_bulk's_density_of_states": 0.073}}, "agreement_on_the_conductance_per_area": {"[1-1-1]": {"range_across_methods_as_percent_of_their_mean": 16, "it_is": "above the bulk's in every method"}, "[1-10]": {"range_across_methods_as_percent_of_their_mean": 23, "it_is": "above the bulk's in every method"}}, "inside_the_film": {"about": "In r²SCAN. The shares of the conductance along [1-1-1] weigh each state by its projections on the atoms' spheres, which favour d orbitals.", "layers": 13, "spacings_of_the_top_layers_in_the_bulk_and_here_A": [[2.273, 2.248], [2.273, 2.277], [2.273, 2.271]], "percent_of_the_conductance_by_layer_from_the_top": [["WSi2", 24.9], ["WSi2", 6.8], ["WSi2", 5.5], ["WSi2", 4.6], ["WSi2", 3.6], ["WSi2", 3.2], ["WSi2", 3.0], ["WSi2", 3.2], ["WSi2", 3.6], ["WSi2", 4.6], ["WSi2", 5.5], ["WSi2", 6.8], ["WSi2", 24.9]]}, "structure_in_r²SCAN": {"repeat_A": [[4.5148, 0.0, 0.0], [2.227, 3.9273, 0.0]], "currents'_directions": {"[1-1-1]": [1.0, 0.0, 0.0], "[1-10]": [0.503, -0.864, 0.0]}, "atoms_A": [["Si", 4.46, 2.598, 7.492], ["Si", 2.282, 1.329, 7.492], ["W", 0.0, 0.0, 7.642], ["Si", 1.117, 0.65, 9.772], ["Si", 5.625, 3.277, 9.772], ["W", 3.371, 1.964, 9.827], ["Si", 4.491, 2.616, 12.061], ["Si", 2.251, 1.311, 12.061], ["W", 0.0, 0.0, 12.078], ["Si", 1.116, 0.65, 14.335], ["Si", 5.625, 3.277, 14.335], ["W", 3.371, 1.964, 14.343], ["Si", 4.486, 2.613, 16.609], ["Si", 2.256, 1.314, 16.609], ["W", 0.0, 0.0, 16.611], ["Si", 1.114, 0.649, 18.88], ["Si", 5.628, 3.278, 18.88], ["W", 3.371, 1.964, 18.881], ["Si", 4.485, 2.612, 21.15], ["Si", 2.257, 1.315, 21.15], ["W", 0.0, 0.0, 21.15], ["Si", 1.114, 0.649, 23.42], ["Si", 5.628, 3.278, 23.42], ["W", 3.371, 1.964, 23.419], ["Si", 4.486, 2.613, 25.691], ["Si", 2.256, 1.314, 25.691], ["W", 0.0, 0.0, 25.689], ["Si", 1.116, 0.65, 27.965], ["Si", 5.625, 3.277, 27.965], ["W", 3.371, 1.964, 27.957], ["Si", 4.491, 2.616, 30.239], ["Si", 2.251, 1.311, 30.239], ["W", 0.0, 0.0, 30.222], ["Si", 1.117, 0.65, 32.528], ["Si", 5.625, 3.277, 32.528], ["W", 3.371, 1.964, 32.473], ["Si", 4.46, 2.598, 34.808], ["Si", 2.282, 1.329, 34.808], ["W", 0.0, 0.0, 34.658]]}, "run_times": ["r²SCAN relaxation of a bulk crystal, in VASP, 2 runs (3 atoms): 59 to 133 s each on 16 vCPUs (AMD EPYC, Intel Xeon).", "r²SCAN bands of a bulk crystal, in VASP (3 atoms): 1,541 s on 32 vCPUs (Intel Xeon).", "PBEsol relaxation of a bulk crystal, in VASP, 2 runs (3 atoms): 16 to 63 s each on 16 vCPUs (AMD EPYC, Intel Xeon).", "PBEsol bands of a bulk crystal, in VASP (3 atoms): 377 s on 32 vCPUs (Intel Xeon).", "RPBE relaxation of a bulk crystal, in VASP, 2 runs (3 atoms): 25 to 100 s each on 16 vCPUs (AMD EPYC, Intel Xeon).", "RPBE bands of a bulk crystal, in VASP (3 atoms): 729 s on 32 vCPUs (AMD EPYC).", "PBEsol bands with spin–orbit coupling of a bulk crystal, in VASP (3 atoms): 2,118 s on 32 vCPUs (Intel Xeon).", "PBEsol relaxation of a film, in VASP, 2 runs (39 atoms): 2,147 to 4,390 s each on 32 vCPUs (AMD EPYC).", "r²SCAN relaxation of a film, in VASP (39 atoms): 2,737 s on 32 vCPUs (AMD EPYC).", "r²SCAN single point of a film, in VASP, 2 runs (39 atoms): 5,889 to 7,482 s each on 32 vCPUs (AMD EPYC, Intel Xeon).", "r²SCAN bands of a film, in VASP (39 atoms): 35,654 s on 32 vCPUs (AMD EPYC).", "r²SCAN single point of a bulk crystal, in VASP (3 atoms): 194 s on 16 vCPUs (AMD EPYC).", "PBEsol bands of a film, in VASP (39 atoms): 4,704 s on 32 vCPUs (AMD EPYC).", "PBEsol single point of a bulk crystal, in VASP (3 atoms): 129 s on 16 vCPUs (Intel Xeon).", "RPBE bands of a film, in VASP (39 atoms): 3,280 s on 32 vCPUs (Intel Xeon).", "RPBE single point of a bulk crystal, in VASP (3 atoms): 82 s on 16 vCPUs (Intel Xeon).", "PBEsol bands with spin–orbit coupling of a film, in VASP (39 atoms): 13,695 s on 32 vCPUs (Intel Xeon)."]}